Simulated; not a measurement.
{"formula": "PbNpIrO6", "space_group": "P-31c", "property": "refractive index and optical absorption", "method": {"name": "r²SCAN by independent particles, moved to HSE06's gap, without excitons, local fields, phonons or spin–orbit coupling", "program": "dft", "known_error": "In our test on PbTe, whose gap spin–orbit coupling nearly closes, this method falsely made it a solar cell of 28% efficiency."}, "notes": ["Spin–orbit coupling, which is left out, splits a partly filled f shell, and may change the gap and this spectrum markedly.", "The onsets share the error of HSE06's gap. We have no test on such magnets, and in our tests on four magnetic dioxides of actinides HSE06 missed the measured gap by 0.3 eV on average.", "The remaining notes are on the crystal's structure and ground state.", "A partly filled 5f shell has several states in r²SCAN, and a calculation can end in one that is up to 0.1 eV per atom above the lowest, with another gap and another ranking of the magnetic orders.", "The ground state's moments on neptunium are the spins alone, without the orbital moments that spin–orbit coupling brings. The real moments on neptunium, and their order, may be quite different, or they may vanish.", "r²SCAN puts the filled 5f levels of neptunium too high and the empty ones too low, so the real gap may be much wider than r²SCAN's, as it was by 1.5 to 2 eV in our tests of three dioxides.", "The ground state's band edges weren't searched for again with spin–orbit coupling, so its gap with that may be too wide. The ground state's two gaps alone don't show whether spin–orbit coupling has inverted the bands.", "With spin–orbit coupling a gap in r²SCAN is usually too narrow, unless the bands are inverted, so it needn't be nearer the real one than the gap without.", "The magnetic orders were compared without spin–orbit coupling, which is strong on Ir, and can change which is lowest.", "r²SCAN can choose the wrong magnetic order, or give one to a crystal that really has none."], "caution": "Some of these results are doubtful; see the notes after them.", "values": {"refractive_index_at_long_wavelengths": 2.68, "electronic_permittivity": 7.16, "refractive_index_at_589_nm": 3.05, "refractive_index_at_589_nm_by_polarisation": {"across c": 3.3, "along c": 2.49}, "birefringence_at_long_wavelengths": 0.348, "birefringence_at_589_nm": 0.983, "abbe_number": null, "onset_of_direct_absorption_at_1_per_μm_eV": 1.51, "onset_above_band_gap_eV": 0.07, "onset_of_direct_absorption_at_10_per_μm_eV": 2.0, "direct_absorption_at_589_nm_per_μm": 16, "efficiency_of_an_ideal_solar_cell_0.5_μm_thick_by_direct_absorption_percent": 29.3}, "structure": {"cell": {"a": 5.313, "c": 11.091}, "sites": [["Pb", "2b", 0, 0, 0], ["Np", "2c", "1/3", "2/3", 0.25], ["Ir", "2d", "2/3", "1/3", 0.25], ["O", "12i", 0.0127, 0.3667, 0.648]], "relaxed_in": "r²SCAN", "starting_structure": "a calculated one from the Alexandria database"}, "ground_state": {"method": "r²SCAN", "program": "dft", "energy_above_hull_meV_per_atom": 107, "magnetic_order": "antiferromagnetic"}, "notes_on_the_results": {"notes": ["Spin–orbit coupling takes much of r²SCAN's gap, so this spectrum, which lacks it, may be far from the real one.", "Every transition is moved up by 1.07 eV, which makes the least direct gap 1.49 eV, as in HSE06. The band gap in HSE06 is 1.44 eV, and without phonons nothing is absorbed between the two.", "The transition across r²SCAN's least direct gap is weak: its Kane energy 2|p|²/m is 0.01 eV, as a mean over polarisations. That is summed over the 2 transitions within about 0.03 eV of the lowest. No transition at that point up to 3.0 eV higher has a mean Kane energy of 1 eV.", "The polarisations' onsets lie close together: their spread, from where one reaches 1 per μm to where all do, is 0.02 eV.", "Up to 8 eV, the mean ε₂, smoothed by 0.1 eV, has peaks of 4.2 at 2.1 eV, 8.0 at 3.2 eV and 6.2 at 7.3 eV.", "Light of 589 nm lies above the direct gap, so the index there is the real part of a complex one, which we haven't tested and which can change fast with the wavelength. The mean index rises by 0.0283 from 656 to 486 nm, for an Abbe number of 72.7, which doesn't count, since the crystal absorbs at or near those wavelengths.", "Sunlight (AM1.5G) offers 31.2 mA/cm² above the band gap of 1.44 eV, of which a film 500 nm thick on a mirror, with no reflection at its front, absorbs 27.9 by direct transitions. With only the radiative loss of a perfect absorber with that gap, a film's efficiency would be 29.3%. That is as uncertain as the absorption near the edge.", "The shift exceeds the gap that it corrects, so the strength of the absorption near the edge is uncertain. Where that absorption is strong, the index is uncertain too, even at long wavelengths. In a magnet one shift for all transitions is crude, and those within an ion's own shell, which colour many such crystals, are missing. Its magnetic order, with its orbitals, has less symmetry than the given structure, and so adds to any difference between polarisations. Domains, or warmth, would average that part out. With Pb and Np, spin–orbit coupling could lower the edge by anything from almost nothing to about 1.2 eV, and no value from this spectrum is corrected for that. If p, d or f levels of Pb, Np and Ir form a band edge, spin–orbit coupling mixes them, which can brighten a weak or forbidden transition, though not one that parity forbids. r²SCAN misplaces the f levels of Np, so the transitions from or to them are unreliable.", "The order of its spins splits polarisations that the given structure makes alike, so the spread of the onsets is unsure, and the birefringence may owe something to that order.", "HSE06 can hold up moments and open a false gap in a compound of a 4d or 5d metal that is really a metal, as many ruthenates and molybdates are.", "The remaining notes are on the crystal's structure and ground state.", "In its magnetic order, a distortion strains the crystal by up to 1.2% and shifts atoms by up to 0.06 Å, which is averaged out in the structure that is given."]}, "run_times": {"this_property": ["HSE06 single point with band energies, 2 runs (36 atoms, 16 k-points, bands at 9 k-points, spin-polarised): 17 to 25 min each on 32 vCPUs (Intel Xeon).", "PBEsol+U single point, 2 runs (36 atoms, 4 k-points, spin-polarised): 32 to 37 s each on 4 vCPUs (Intel Xeon).", "PBEsol+U search for the lowest filling of the orbitals (36 atoms, 4 k-points, spin-polarised, light settings): 75 s on 4 vCPUs (Intel Xeon).", "r²SCAN single point with independent-particle optics, 2 runs (36 atoms, 72 k-points, spin-polarised): 3.1 min (1 k-point for the optics, 110 empty bands) and 60 min (181 empty bands, k·p interpolation between the k-points) on 16 vCPUs (Intel Xeon).", "Together these used 40 vCPU-hours."]}}